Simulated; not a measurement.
{"formula": "SrRuGa3", "space_group": "C2/m", "property": "relaxed structure and formation energy", "method": {"name": "r²SCAN", "program": "dft", "known_error": "On alloys and other crystals with few anions or none in our tests, it missed measured formation enthalpies by 0.05 eV per atom and volumes by 1.5% on average. Its competing phases and elements may have used any of our builds. Put on one zero, their energies agreed within 0.13 meV per atom in nine of ten, but about one magnetic run in fifty ended in another state."}, "notes": ["A learned potential took the relaxation's first steps, and DFT finished it. No distortion of lower symmetry was looked for, except any that an order of spins or orbitals brings, so the crystal may be unstable against one.", "The hull is built from a list of measured and predicted phases of these elements, in the same method. Most of those were relaxed by a learned potential and then loosely by DFT, which in a few left the potential's cell as it was.", "In our tests the cohesive energies of 22 transition metals missed by 0.4 eV per atom on average, and a compound carries its elements' errors in proportion.", "A label such as Ga1 counts that element's sites, in the structure's order.", "The formation energy is relative to fcc Sr (ferromagnetic in r²SCAN, unlike the real metal; the moments lower that metal by about 8 meV per Sr atom), hcp Ru and α-Ga.", "Our list of phases has no other structure of this formula, so none was compared."], "caution": "Some of these results are doubtful; see the notes after them.", "structure": {"cell": {"a": 12.354, "b": 6.466, "c": 5.055, "beta": 89.67}, "sites": [["Sr", "4i", 0.1529, 0, 0.4883], ["Ru", "4i", 0.3849, 0, 0.8584], ["Ga", "4e", 0.25, 0.25, 0], ["Ga", "4g", 0, 0.1869, 0], ["Ga", "4i", 0.4168, 0, 0.3585]], "relaxed_in": "r²SCAN", "before_relaxation": {"source": "a calculated one from the Alexandria database", "space_group": "C2/m", "cell": {"a": 12.425, "b": 6.525, "c": 5.102, "beta": 90.26}, "sites": [["Sr", "4i", 0.1529, 0, 0.4881], ["Ru", "4i", 0.3853, 0, 0.8545], ["Ga", "4e", 0.25, 0.25, 0], ["Ga", "4g", 0, 0.1877, 0], ["Ga", "4i", 0.4149, 0, 0.3583]]}}, "values": {"formation_energy_eV_per_atom": -0.488, "energy_above_hull_meV_per_atom": 10, "cohesive_energy_eV_per_atom": 3.81, "band_gap_eV": 0.0, "states_at_fermi_level_per_eV_per_atom": 0.07, "unenhanced_sommerfeld_coefficient_mJ_per_K2_per_mol_of_atoms": 0.17, "density_g_per_cm3": 6.54, "volume_Å3_per_atom": 20.19, "magnetic_order": "none", "dimensions_of_bonding": 3, "is_polar": false, "nearest_neighbours_Å": {"Ga–Ga": 2.42, "Ru–Ga": 2.43, "Sr–Ga": 3.18}, "neighbours": {"Sr": "11 Ga at 3.18 to 3.43 Å, 3 Ru (1 at 3.43 and 2 at 3.71 Å) and 1 Sr at 3.78 Å", "Ru": "7 Ga at 2.43 to 2.68 Å, 1 Ru at 3.19 Å and 1 Sr at 3.43 Å", "Ga1": "2 Ru at 2.43 Å (180° apart), 6 Ga (2 at 3.12, 2 at 3.19 and 2 at 3.23 Å) and 4 Sr (2 at 3.18 and 2 at 3.28 Å)", "Ga2": "5 Ga (1 at 2.42, 2 at 2.90 and 2 at 3.12 Å), 2 Ru at 2.58 Å and 4 Sr (2 at 3.34 and 2 at 3.42 Å)", "Ga3": "5 Ga (1 at 2.51, 2 at 2.90 and 2 at 3.19 Å), 3 Ru (2 at 2.56 and 1 at 2.68 Å) and 3 Sr (1 at 3.32 and 2 at 3.43 Å)"}, "lowest_mixture_of_other_formulas": [{"formula": "SrGa2", "space_group": "P6/mmm", "share_of_atoms": 0.4, "formation_energy_eV_per_atom": -0.602, "structure_is_from": "the Materials Project"}, {"formula": "SrRu2Ga3", "space_group": "Cmcm", "share_of_atoms": 0.4, "formation_energy_eV_per_atom": -0.425, "structure_is_from": "OQMD"}, {"formula": "RuGa2", "space_group": "Fddd", "share_of_atoms": 0.2, "formation_energy_eV_per_atom": -0.439, "structure_is_from": "the Materials Project"}], "energy_above_that_mixture_meV_per_atom": 10}, "notes_on_the_results": {"notes": ["The states at the Fermi level are averaged over about 0.1 eV. Its bands overlap so little that this average may be what gives it most of them, so they and the Sommerfeld coefficient are only rough.", "The relaxed crystal is itself among the listed phases, one from Alexandria.", "No moments survive from a start with parallel spins.", "It has no gap, as the valence and conduction bands overlap, by at least 0.18 eV.", "Its bands, in r²SCAN, touch or overlap only slightly, and that functional can close a real gap."]}, "run_times": {"relaxation_and_ground_state": ["The learned potential PET-MAD, first guess at the structure, which DFT may not use (10 atoms): 11 s on 4 vCPUs (AMD EPYC).", "r²SCAN single point, 2 runs (10 atoms): 15 s (160 k-points, light settings) and 16 s (48 k-points, spin-polarised) on 4 vCPUs (AMD EPYC).", "r²SCAN single point, 2 runs (10 atoms): 8 s (160 k-points, spin-polarised, light settings) and 11 s (448 k-points) on 16 vCPUs (AMD EPYC).", "r²SCAN relaxation (10 atoms, 192 k-points, 6 steps): 12 s on 16 vCPUs (AMD EPYC).", "r²SCAN single point with band energies, 2 runs (10 atoms, 240 k-points): 8 s (bands at 30 k-points) and 15 s (bands at 300 k-points) on 16 vCPUs (AMD EPYC).", "r²SCAN single point with band energies (10 atoms, 240 k-points, bands at 20 k-points): 17 s on 4 vCPUs (AMD EPYC).", "Together these used 18 vCPU-minutes."]}}